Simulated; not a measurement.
{"series": "Rh(CH3)(PF3)2*, on the clean faces of conductors", "what_changes": "the face", "about": "These values are gathered from the members' own records, and the series may have further members that aren't given here. A pair of members is compared in the methods that have both. The methods disagree on it if two put it in opposite orders, each by more than any stated margin, and it's otherwise too close to tell if one is within that margin. Signs are counted likewise. A percentage is null where the mean size is within the margin. Agreement between methods doesn't show that they're right.", "quantities": [{"quantity": "the energy of Rh(solid) + CH4(g) + 6 HF(g) + 2 PH3(g) → Rh(CH3)(PF3)2* + 6.5 H2(g), in eV", "methods_and_checks": ["Plane-wave PAW DFT. rev-vdW-DF2 made the structures and vibrations, from starts that learned potentials proposed, and r²SCAN+rVV10, optB88-vdW and RPBE are single points on those structures. optB88-vdW is close kin to rev-vdW-DF2, so their agreement shows little, and RPBE has no dispersion, so it binds large fragments too weakly. A star marks what is adsorbed. Each fragment is alone in its cell on a clean face, where a film that grows is crowded and rough. Energies are electronic, with no zero-point energy unless they say so. Against 9 binding energies of H, O and small molecules on Ru, Rh and Ir, derived from measurements, the mean absolute error was 0.33 eV (29% of the mean size) in rev-vdW-DF2, 0.49 (43%) in r²SCAN+rVV10, 0.33 (29%) in optB88-vdW and 0.29 (25%) in RPBE. In rev-vdW-DF2, all of them were too strong. RPBE's error is mostly that of NH₃ and two alkanes, which it binds too weakly or not at all. In rev-vdW-DF2, 7 differences between them of over 0.2 eV (0.61 on average) were 25% off, and 100% had the right sign. So rev-vdW-DF2 missed our pass mark (0.2 eV and 25%, with differences under 50% off and 85% right in sign). Trends between faces are barely tested. No measured case had a halogen, a precursor or a large ligand, or was on Mo or a compound. In all 26 whole reactions that were checked against tabulated enthalpies (of metal halides, carbonyls and RuO₄), all four methods put the way from the gaseous precursor to the film too far uphill, by a mean 1.6 to 1.9 eV a molecule (47% to 57% of the mean size). Their spread doesn't show this error, and how it's shared among the steps is unknown."], "members": [{"member": "Rh(100)", "note": "It is 0.18 eV higher in rev-vdW-DF2 in the lowest pose found with no bond past the usual limit.", "rev-vdW-DF2": -5.11, "r²SCAN+rVV10": -6.08, "optB88-vdW": -5.42, "RPBE": -2.6}, {"member": "Rh(111)", "rev-vdW-DF2": -4.36, "r²SCAN+rVV10": -5.23, "optB88-vdW": -4.74, "RPBE": -2.07}, {"member": "Rh(211)", "note": "In DFT 3 of its 4 starts didn't stay whole, and the lowest of those became Rh(CH3)(PF3)* + PF3*, so this minimum may be a high and short-lived one, whose energy is no guide to how strongly the face binds it.", "rev-vdW-DF2": -5.15, "r²SCAN+rVV10": -6.16, "optB88-vdW": -5.38, "RPBE": -2.45}, {"member": "RhAl(110)", "rev-vdW-DF2": -4.22, "r²SCAN+rVV10": -4.85, "optB88-vdW": -4.59, "RPBE": -2.13}], "agreement": {"margin": 0.05, "all methods but RPBE": {"on_each_member's_sign": {"agree": 4, "disagree": 0}, "on_each_pair's_order": {"agree": 5, "disagree": 0, "too_close_to_tell": 1}}, "all methods": {"on_each_member's_sign": {"agree": 4, "disagree": 0}, "on_each_pair's_order": {"agree": 4, "disagree": 2}}, "r²SCAN+rVV10 against rev-vdW-DF2": {"on_each_member's_sign": {"agree": 4, "disagree": 0}, "on_each_pair's_order": {"agree": 5, "disagree": 0, "too_close_to_tell": 1}, "mean_difference": -0.87, "mean_absolute_difference_as_percent_of_the_mean_size": 18.5, "mean_absolute_difference_in_changes_between_members_as_percent_of_their_mean_size": 35.0}, "optB88-vdW against rev-vdW-DF2": {"on_each_member's_sign": {"agree": 4, "disagree": 0}, "on_each_pair's_order": {"agree": 5, "disagree": 0, "too_close_to_tell": 1}, "mean_difference": -0.322, "mean_absolute_difference_as_percent_of_the_mean_size": 6.8, "mean_absolute_difference_in_changes_between_members_as_percent_of_their_mean_size": 14.4}, "RPBE against rev-vdW-DF2": {"on_each_member's_sign": {"agree": 4, "disagree": 0}, "on_each_pair's_order": {"agree": 4, "disagree": 1, "too_close_to_tell": 1}, "mean_difference": 2.4, "mean_absolute_difference_as_percent_of_the_mean_size": 50.9, "mean_absolute_difference_in_changes_between_members_as_percent_of_their_mean_size": 57.9}}}]}